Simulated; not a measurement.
{"formula": "Bi2S3", "space_group": "Pnma", "property": "how the gap and the moments change with volume and pressure", "method": {"name": "a calculation under pressure, starting from the crystal as relaxed in revPBE+D3", "program": "our DFT code", "run_in": "revPBE+D3", "as_run": ["Our DFT code calculated the response to pressure, in revPBE+D3."], "in_general": "The crystal is held at 2% less and more volume, or 1% if its gap is narrow, with its shape and atoms relaxed, in the ground state's own method and magnetic order. The gap is that method's own, and not a hybrid's. No slope counts where the two sides differ widely, as when another band edge or spin state takes over. Our DFT code or VASP gives each cell's forces, stress, moments and levels. Our DFT code relaxes the atoms, and our own scripts do so for VASP, whose stress they correct for its cutoff. They also choose the cells and take differences."}, "notes": ["These calculations were built for searches that have targets. A number that is said to meet or count for no target, or not to be judged, is one that we don't rely on."], "caution": "Some of these results are doubtful; see the notes after them.", "values": {"gap's_slope_with_the_logarithm_of_the_volume_in_eV": null, "gap's_slope_with_pressure_in_meV_per_GPa": null, "least_direct_gap's_slope_with_the_logarithm_of_the_volume_in_eV": null, "growth_of_the_moments_for_1%_more_volume_in_%": null, "bulk_modulus_under_hydrostatic_pressure_in_GPa": 47}, "structure": {"cell": {"a": 10.999, "b": 3.957, "c": 10.863}, "sites": [["Bi", "4c", 0.0003, 0.25, 0.1755], ["Bi", "4c", 0.3299, 0.25, 0.9689], ["S", "4c", 0.0511, 0.25, 0.6292], ["S", "4c", 0.2199, 0.25, 0.3019], ["S", "4c", 0.3773, 0.25, 0.5587]], "relaxed_in": "revPBE+D3", "starting_structure": "a measured one from the Crystallography Open Database"}, "notes_on_the_results": {"notes": ["Our DFT code calculated the response to pressure, in revPBE+D3.", "Under pressure: with 2% less and more volume (steps of 0.02 in ln V), and the shape and atoms relaxed, the pressure changes by +1.02 and −0.88 GPa, which is a bulk modulus of 47.4 GPa. Each 1% of volume changes a by 0.39%, b by 0.25% and c by 0.36%.", "The revPBE+D3 gap changes by −42 meV when squeezed and by +53 meV when stretched. Those make no single slope. The squeezed side alone gives a dE/d ln V of 2.09 eV and the stretched side 2.63, and neither counts for a target.", "The least direct gap changes by −60 meV when squeezed and by +70 meV when stretched. Those make no single slope. The squeezed side alone gives a dE/d ln V of 3.01 eV and the stretched side 3.49, and neither counts for a target."]}, "run_times": {"this_calculation": ["Our DFT code, revPBE+D3 relaxation in a fixed cell, 8 runs (20 atoms, 90 k-points): from 23 s (3 steps) to 84 s (5 steps) on 16 vCPUs (Intel Xeon), summing to 6.8 min.", "Our DFT code, revPBE+D3 single point with band energies, 3 runs (20 atoms, bands at 26 k-points): from 46 s (24 k-points) to 49 s (20 k-points) on 4 vCPUs (Intel Xeon), summing to 2.4 min.", "Together these used 2.0 vCPU-hours."]}}